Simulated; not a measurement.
{"formula": "CaPdCuAl", "space_group": "R3m", "property": "optical response and colour of a metal", "method": {"name": "r²SCAN", "program": "dft", "known_error": "In our tests on 21 metals, its reflectance near 633 nm missed the measured one by 4 percentage points in the median, but by 19 to 28 in copper, TiN and AuAl₂, and in an earlier test by 38 in VN."}, "notes": ["The spectrum is that of independent particles, without local fields or spin–orbit coupling. The free electrons' damping isn't calculated, but taken as 0.1 eV. The transitions between bands are smeared by 0.1 eV, and their lifetimes, which would smooth peaks and dips, are left out.", "r²SCAN puts the filled d bands of Cu too high, so any transitions from them begin too low, in a true metal by some tenths of an eV.", "The lowest plasmon is taken as the first energy at which ε₁ rises through zero with an ε₂ under 2, or under 5 if that zero is sharp. The strongest peak of energy loss can lie far higher."], "structure": {"cell": {"a": 4.305, "c": 14.929}, "sites": [["Ca", "3a", 0, 0, 0], ["Pd", "3a", 0, 0, 0.1956], ["Cu", "3a", 0, 0, 0.8066], ["Al", "3a", 0, 0, 0.5047]], "relaxed_in": "r²SCAN", "starting_structure": "a calculated one from the Alexandria database"}, "values": {"unscreened_plasma_energy_of_free_electrons_eV": 6.47, "least_unscreened_plasma_energy_over_polarisations_eV": 4.08, "polarisation_of_plasmon_and_onset": "across c", "lowest_plasmon_eV": 7.18, "interband_onset_eV": null, "reflectance_percent": {"450 nm": 52, "550 nm": 63, "633 nm": 69, "650 nm": 70}, "permittivity_at_633_nm": {"ε1": -8.0, "ε2": 3.7}, "interband_ε2": {"0.5 eV": 39, "0.75 eV": 12, "1 eV": 8.0, "1.25 eV": 11, "1.5 eV": 5.1, "2 eV": 3.2, "3 eV": 4.7, "5 eV": 5.3}, "plasmonic_quality_−ε1/ε2_at_633_nm": 2.1, "colour_CIELAB": {"L*": 83, "a*": 5, "b*": 10, "C*": 12}, "sunlight_absorbed_by_an_opaque_piece_percent": 28, "daylight_through_a_10_nm_film_percent": 54, "width_of_hyperbolic_range_eV": 0.0, "absorption_of_a_small_sphere_in_water_um2_per_um3": {"400 to 700 nm": 38, "700 to 1350 nm": 4.9}, "mean_interband_ε2_from_800_to_2500_nm": 12}, "ground_state": {"method": "r²SCAN", "program": "dft", "energy_above_hull_meV_per_atom": 53, "magnetic_order": "none"}, "notes_on_the_results": {"notes": ["A reflectance is a flat surface's at normal incidence, and the colour is that of its mirror reflection in daylight. They and ε are means over polarisations. The film is free-standing, and the sunlight is AM1.5G. The sphere is far smaller than the wavelength, and a value for a range is a mean over photon energy.", "The crystal is so anisotropic that the film is calculated from the whole tensor of ε, and not from its mean. The film's value is the daylight that passes through flat grains which are much wider than the wavelength, averaged over all their orientations, for unpolarised light that falls face on. A single crystal 10 nm thick would pass 51 to 61%, depending on its orientation. A film whose grains are far smaller than its thickness would pass 54%, by Bruggeman's effective medium. We haven't tested either model of the grains against a measured film, and grains of a size between them can give a value outside both.", "The free electrons' plasma energy is 6.47 eV (7.4 across c and 4.1 along c). The plasmon is given for light polarised across c, where the crystal conducts best. That polarisation's ε₁ first rises through zero at 4.12 eV, but with an ε₂ of 3.5 that is too damped to count as a plasmon. With such a loss a zero counts only if its width is under a fifth of its energy, and this one's width is 1.75 eV. The lowest zero that is sharp, or has little loss, is the plasmon at 7.18 eV. By axis, the lowest plasmons are: 7.18 eV (a zero at 4.12 eV is too damped) across c and none under 8 eV (a zero at 0.95 eV is too damped) along c.", "Up to 8 eV, the mean ε₂ of the transitions between bands has local peaks of 6.4 at 2.6 eV and 6.3 at 4.7 eV. For light polarised across c, the ε₂ of the transitions between bands is already over 1 at 0.3 eV, the lowest energy that is looked at, so no onset is given. A clear window, in which it stays under 1 just above the plasmon, is looked for only where the plasmon lies under 5 eV.", "At 633 nm, by axis, ε is −12 + 2.9i across c and 0.69 + 5.5i along c. Depending on the polarisation, it reflects 89% across c and 30% along c, a contrast of 59 points.", "Between 0.5 and 5 eV, a small sphere of it in water absorbs with its most prominent peak at 3.29 eV, where its cross-section for each volume is 71 μm² per μm³ and ε is −2.4 + 3.7i for the polarisation that absorbs most. The sphere's plasmon needs ε₁ near −3.5 and a small ε₂.", "From 4.91 eV to 6.89 eV, ε₁ is negative for one polarisation and positive for another, and that is the widest of several such stretches. But to count as hyperbolic it has to be larger in size than ε₂ in both, and no such range is 0.05 eV wide. Within that stretch it comes nearest at 6.16 eV, where ε is −1.4 + 2.5i across c and 1.3 + 3.9i along c."]}, "run_times": {"this_property": ["r²SCAN single point with independent-particle optics (4 atoms, 700 k-points, 175-point k-mesh for the optics, 60 bands, k·p interpolation between the k-points): 46 s on 4 vCPUs (AMD EPYC)."]}}